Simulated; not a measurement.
{"formula": "W2MoTe4Se2", "space_group": "P3m1", "property": "lattice thermal conductivity", "of": {"temperature_K": 300}, "method": {"name": "harmonic phonons by finite displacements in r²SCAN+rVV10", "program": "Our DFT code for the forces and phonopy 4.13 for the interpolation, with our own scripts for the force constants and sums", "known_error": "In our tests of r²SCAN, 11 of 136 crystals with a measured structure had an imaginary mode, and in 7 crystals whose lowest mode was at 20i to 73i cm⁻¹, VASP's lay within 9 cm⁻¹ of it."}, "notes": ["The values leave out spin–orbit coupling.", "The remaining notes are on the crystal's structure and ground state.", "With spin–orbit coupling a gap in r²SCAN+rVV10 is usually too narrow, so it needn't be nearer the real one than the gap without."], "caution": "Some of these results are doubtful; see the notes after them.", "values": {"conductivity_W_per_m_K": null}, "structure": {"cell": {"a": 3.457, "c": 21.425}, "sites": [["W", "1a", 0, 0, 0], ["W", "1b", "1/3", "2/3", 0.3355], ["Mo", "1a", 0, 0, 0.6521], ["Te", "1a", 0, 0, 0.2499], ["Te", "1a", 0, 0, 0.421], ["Te", "1b", "1/3", "2/3", 0.0855], ["Te", "1b", "1/3", "2/3", 0.9145], ["Se", "1b", "1/3", "2/3", 0.5769], ["Se", "1b", "1/3", "2/3", 0.7272]], "relaxed_in": "r²SCAN+rVV10", "starting_structure": "a calculated one from the Alexandria database"}, "ground_state": {"method": "r²SCAN+rVV10", "program": "our DFT code", "energy_above_hull_meV_per_atom": 75, "magnetic_order": "none"}, "notes_on_the_results": {"notes": ["No conductivity was calculated, since the Boltzmann equation needs every phonon to be real.", "With so small a gap the electrons are smeared by 0.15 eV, as a metal's are, which can put some of them across it.", "There are imaginary modes at 1 of the 4 wavevectors that were calculated. The lowest calculated mode is 8i cm⁻¹ at A. It has 39% of its kinetic energy on Te, 28% on W, 21% on Se and 13% on Mo, and moves the atoms mostly perpendicular to c. So the crystal would probably distort at 0 K, unless zero-point motion prevents it. Heat can make such a structure stable, which harmonic phonons can't show.", "The remaining notes are on the crystal's structure and ground state.", "Another structure of this formula, one from the Materials Project in space group P3m1 too but with its atoms arranged differently, lies 23 meV per atom below the crystal.", "In r²SCAN+rVV10, a gap as narrow as this crystal's is often half the real one, or less.", "Spin–orbit coupling takes the ground state's density of states at the Fermi level from 0.00 to 0.02 per eV per atom."]}, "run_times": {"this_property": ["Our DFT code, r²SCAN+rVV10 single point (9 atoms, 384 k-points): 66 s on 4 vCPUs (Intel Xeon).", "Our DFT code, r²SCAN+rVV10 single point, 73 runs: from 25 s (9 atoms, 384 k-points) to 5.2 min (18 atoms, 576 k-points) on 16 vCPUs (Intel Xeon), summing to 2.2 h.", "phonopy, phonon spectrum and thermal properties from given force constants (9 atoms): 2 s on 4 vCPUs (AMD EPYC).", "phonopy, phonon density of states from given force constants (9 atoms): 2 s on 4 vCPUs (AMD EPYC).", "Together these used 35 vCPU-hours."]}}